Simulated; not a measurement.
{"formula": "Ba2BiZnO5", "space_group": "Cmc2_1", "property": "optical response and colour of a metal", "method": {"name": "r²SCAN", "program": "dft", "known_error": "In our tests on 21 metals, its reflectance near 633 nm missed the measured one by 4 percentage points in the median, but by 19 to 28 in copper, TiN and AuAl₂, and in an earlier test by 38 in VN."}, "notes": ["The spectrum is that of independent particles, without local fields or spin–orbit coupling. The free electrons' damping isn't calculated, but taken as 0.1 eV. The transitions between bands are smeared by 0.1 eV, and their lifetimes, which would smooth peaks and dips, are left out.", "A reflectance is a flat surface's at normal incidence, and the colour is that of its mirror reflection in daylight. They and ε are means over polarisations. The film is free-standing and has that mean ε, and the sunlight is AM1.5G. The sphere is far smaller than the wavelength, and a value for a range is a mean over photon energy.", "The lowest plasmon is taken as the first energy at which ε₁ rises through zero with an ε₂ under 2, or under 5 if that zero is sharp. The strongest peak of energy loss can lie far higher."], "caution": "The crystal's structure or ground state is in some doubt; see the notes after the results.", "structure": {"cell": {"a": 3.572, "b": 15.102, "c": 11.089}, "sites": [["Ba", "4a", 0, 0.1012, 0], ["Ba", "4a", 0, 0.1277, 0.3695], ["Bi", "4a", 0, 0.209, 0.6633], ["Zn", "4a", 0, 0.4546, 0.2371], ["O", "4a", 0, 0.0528, 0.6589], ["O", "4a", 0, 0.2865, 0.0349], ["O", "4a", 0, 0.3138, 0.2896], ["O", "4a", 0, 0.35, 0.6823], ["O", "4a", 0, 0.4976, 0.8962]], "relaxed_in": "r²SCAN", "starting_structure": "a calculated one from the Alexandria database"}, "values": {"unscreened_plasma_energy_of_free_electrons_eV": 1.36, "least_unscreened_plasma_energy_over_polarisations_eV": 0.35, "polarisation_of_plasmon_and_onset": "along a", "lowest_plasmon_eV": 0.98, "interband_onset_eV": 2.37, "width_of_clear_window_above_plasmon_eV": 1.39, "reflectance_percent": {"450 nm": 15, "550 nm": 15, "633 nm": 14, "650 nm": 15}, "permittivity_at_633_nm": {"ε1": 4.9, "ε2": 0.81}, "interband_ε2": {"0.5 eV": 0.0, "0.75 eV": 0.0, "1 eV": 0.0, "1.25 eV": 0.01, "1.5 eV": 0.3, "2 eV": 0.76, "3 eV": 1.4, "5 eV": 3.6}, "colour_CIELAB": {"L*": 46, "a*": -2, "b*": 0, "C*": 2}, "sunlight_absorbed_by_an_opaque_piece_percent": 84, "daylight_through_a_10_nm_film_percent": 86, "width_of_hyperbolic_range_eV": 0.63, "absorption_of_a_small_sphere_in_water_um2_per_um3": {"400 to 700 nm": 4.1, "700 to 1350 nm": 0.98}, "mean_interband_ε2_from_800_to_2500_nm": 0.04}, "ground_state": {"method": "r²SCAN", "program": "dft", "energy_above_hull_meV_per_atom": 101, "magnetic_order": "none"}, "notes_on_the_results": {"notes": ["The free electrons' plasma energy is 1.36 eV (2.2 along a, 0.7 along b and 0.4 along c). The plasmon is given for light polarised along a, where the crystal conducts best. With the transitions between bands, the lowest plasmon lies at 0.98 eV, where that polarisation's ε₁ rises through zero and ε₂, with the free electrons' part, is 0.51. By axis, the lowest plasmons are: 0.98 eV along a, 0.31 eV along b and none under 8 eV (a zero at 0.13 eV is too damped) along c.", "Up to 8 eV, the mean ε₂ of the transitions between bands has local peaks of 1.5 at 2.7 eV, 4.7 at 5.2 eV, 4.8 at 6.5 eV and 4.4 at 7.5 eV. For light polarised along a, the ε₂ of the transitions between bands first reaches 1 at 2.37 eV. It stays under 1 from the plasmon up to 2.37 eV, which is a clear window of 1.39 eV.", "At 633 nm, depending on the polarisation, it reflects 12% along a, 17% along b and 15% along c, a contrast of 5 points.", "Between 0.5 and 5 eV, a small sphere of it in water absorbs with its most prominent peak at 0.76 eV, where its cross-section for each volume is 25 μm² per μm³ and ε is −3.4 + 1.1i for the polarisation that absorbs most. The sphere's plasmon needs ε₁ near −3.5 and a small ε₂.", "From 0.3 eV, the lowest energy that is looked at, to 0.93 eV the crystal is hyperbolic: ε₁ is negative for one polarisation and positive for another, and in both larger in size than ε₂. The loss matters least at 0.57 eV, where ε is −9.9 + 2.6i along a, 3.7 + 0.28i along b and 4.2 + 0.07i along c. Its upper end is set by the negative ε₁, and just beyond it ε is −0.49 + 0.59i along a.", "The remaining notes are on the crystal's structure and ground state.", "By the formula's charges, its Bi has a partly filled s shell, so in the real crystal those ions may split into two valences and open a gap. In our tests BaBiO₃, SrBiO₃ and BiO₂ were metals with one Bi site, but had gaps in lower forms with two."]}, "run_times": {"this_property": ["r²SCAN single point with independent-particle optics (18 atoms, 192 k-points, 187 bands, k·p interpolation between the k-points): 69 s on 16 vCPUs (AMD EPYC)."]}}